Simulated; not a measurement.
{"formula": "Ag2InSbS4", "space_group": "Pmn2_1", "property": "relaxed structure and formation energy", "method": {"name": "r²SCAN+rVV10", "program": "dft", "known_error": "On compounds with a large volume per atom in our tests, it missed measured formation enthalpies by 0.06 eV per atom and volumes by 1.7% on average. Its competing phases and elements may have used one too. Put on one zero, their energies agreed within 0.13 meV per atom in nine of ten, but about one magnetic run in fifty ended in another state."}, "notes": ["A learned potential took the relaxation's first steps, and DFT finished it. No distortion of lower symmetry was looked for, except any that an order of spins or orbitals brings, so the crystal may be unstable against one.", "The values with spin–orbit coupling rest on a further run, with no atom moved. All the others leave it out.", "The hull is built from a list of measured and predicted phases of these elements, in the same method. Most of those were relaxed by a learned potential and then loosely by DFT, which in a few left the potential's cell as it was.", "In our tests the cohesive energies of 22 transition metals missed by 0.4 eV per atom on average, and a compound carries its elements' errors in proportion.", "A label such as S1 counts that element's sites, in the structure's order.", "The formation energy is relative to fcc Ag, fcc In, rhombohedral Sb and orthorhombic S₈.", "Our list of phases has no other structure of this formula, so none was compared.", "r²SCAN+rVV10 puts Cu's and Ag's filled d levels too high, so such a compound's gap is typically 0.6 to 1.1 eV too narrow, and can close."], "values": {"formation_energy_eV_per_atom": -0.336, "energy_above_hull_meV_per_atom": 71, "cohesive_energy_eV_per_atom": 3.35, "band_gap_eV": 1.37, "gap_is_direct": false, "least_direct_gap_eV": 1.58, "density_g_per_cm3": 5.05, "volume_Å3_per_atom": 23.85, "magnetic_order": "none", "formation_energy_with_spin_orbit_eV_per_atom": -0.332, "band_gap_with_spin_orbit_eV": 1.35, "least_direct_gap_with_spin_orbit_eV": 1.55, "dimensions_of_bonding": 3, "is_polar": true, "nearest_neighbours_Å": {"In–S": 2.44, "Sb–S": 2.49, "Ag–S": 2.55}, "neighbours": {"Ag": "4 S (1 at 2.55, 2 at 2.60 and 1 at 2.61 Å) [AgS₄, with angles of 93 to 131°]", "In": "4 S (2 at 2.44, 1 at 2.50 and 1 at 2.53 Å) [InS₄ tetrahedron, angles 105 to 122°]", "Sb": "4 S (2 at 2.49 and 2 at 2.64 Å) [SbS₄, with angles of 98, 100 and 153°]", "S1": "1 Sb at 2.49 Å, 1 In at 2.53 Å and 2 Ag at 2.60 Å", "S2": "1 Sb at 2.49 Å, 1 In at 2.50 Å and 2 Ag at 2.61 Å", "S3": "1 In at 2.44 Å, 2 Ag at 2.55 and 2.60 Å and 1 Sb at 2.64 Å"}, "shortest_distances_of_other_pairs_Å": {"Ag–Sb": 3.74, "Ag–In": 3.82, "In–Sb": 3.85, "Ag–Ag": 3.98}, "lowest_mixture_of_other_formulas": [{"formula": "AgIn5S8", "space_group": "F-43m", "share_of_atoms": 0.35, "formation_energy_eV_per_atom": -0.731, "structure_is_from": "the Materials Project"}, {"formula": "Ag3SbS3", "space_group": "P2_1/c", "share_of_atoms": 0.35, "formation_energy_eV_per_atom": -0.21, "structure_is_from": "the Materials Project"}, {"formula": "AgSbS2", "space_group": "C2/c", "share_of_atoms": 0.3, "formation_energy_eV_per_atom": -0.26, "structure_is_from": "the Materials Project"}], "energy_above_that_mixture_meV_per_atom": 71}, "structure": {"cell": {"a": 9.41, "b": 6.481, "c": 6.256}, "sites": [["Ag", "4b", 0.2433, 0.1893, 0], ["In", "2a", 0, 0.3536, 0.4957], ["Sb", "2a", 0, 0.7341, 0.0232], ["S", "2a", 0, 0.3559, 0.0919], ["S", "2a", 0, 0.7183, 0.625], ["S", "4b", 0.2269, 0.1987, 0.5927]], "relaxed_in": "r²SCAN+rVV10", "before_relaxation": {"source": "a calculated one from the Alexandria database", "space_group": "Pmn2_1", "cell": {"a": 9.379, "b": 6.734, "c": 6.419}, "sites": [["Ag", "4b", 0.2459, 0.1835, 0], ["In", "2a", 0, 0.3465, 0.5002], ["Sb", "2a", 0, 0.7177, 0.0236], ["S", "2a", 0, 0.3511, 0.1013], ["S", "2a", 0, 0.7006, 0.6295], ["S", "4b", 0.2274, 0.1903, 0.6007]]}}, "notes_on_the_results": {"notes": ["Through its 4 S, Ag shares corners with 4 Ag (Ag–S–Ag 101 to 136°), 4 In and 4 Sb. Through its 4 S, In shares corners with 8 Ag and 4 Sb. Through its 4 S, Sb shares corners with 8 Ag and 4 In.", "No moments survive from a start with parallel spins.", "The band gap is indirect, from the zone-boundary point k = (0, 0.5, 0) to a point near k = (0, 0.5, 0.43). The least direct gap lies at a point near k = (0, 0.48, 0.41). Here k is in the reciprocal axes of the conventional cell."]}, "run_times": {"relaxation_and_ground_state": ["The learned potential PET-MAD, first guess at the structure, which DFT may not use (16 atoms): 14 s on 4 vCPUs (AMD EPYC).", "r²SCAN+rVV10 single point, 3 runs (16 atoms): from 16 s (24 k-points) to 34 s (96 k-points) on 4 vCPUs (AMD EPYC), summing to 83 s.", "r²SCAN+rVV10 relaxation (16 atoms, 24 k-points, 7 steps): 11 s on 16 vCPUs (AMD EPYC).", "r²SCAN+rVV10 single point with band energies, 3 runs (16 atoms, 24 k-points): from 13 s (bands at 27 k-points) to 17 s (bands at 66 k-points) on 16 vCPUs (AMD EPYC), summing to 44 s.", "r²SCAN+rVV10+SOC single point with band energies (16 atoms, 24 k-points, bands at 14 k-points): 27 s on 16 vCPUs (AMD EPYC).", "Together these used 28 vCPU-minutes."]}}